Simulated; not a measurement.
{"formula": "C17H16O2", "space_group": "P2_1", "property": "orbital make-up of the electronic states", "method": {"name": "r²SCAN+rVV10, with Löwdin's projections of the states", "program": "our DFT code", "known_error": "In our tests on 61 crystals, our DFT code and VASP agreed within 0.05 eV on a centre and 1 point on a share nine times in ten, but another choice of orbitals often changes a share by 10 to 60% of itself, and typically moves a centre by 0.1 eV, or by 0.3 for an early metal's d and 0.7 for a metal's p."}, "notes": ["Our DFT code projects the states on free atoms' orbitals, made orthogonal by Löwdin's method, and our own script averages over energy, so counts and shares are approximate.", "A shell's centre is the mean energy of the middle 80% of its filled states, over all its element's atoms, and its marks are the means around their 10% and 90% points. Its count includes its share of the bonds, so a formally empty shell has one too.", "Energies are from the valence-band top, and states are counted down to −12 eV. A shell may have gaps between its marks, so its centre is a mean and needn't be a level. Weight in a distant band can pull a mark far out, and the centre too.", "The shares of the highest filled and the lowest empty state are means over any states that are degenerate with them. Those within 0.3 eV can differ, since a flatter band nearby can outweigh that state.", "The rest of the states lies in shells that aren't named, such as most elements' outer s, or in no orbital, as between the atoms.", "The remaining notes are on the crystal's structure and ground state.", "In a crystal of molecules, the gap in r²SCAN+rVV10 was typically 35 to 45% narrower than by G₀W₀ in our tests."], "caution": "Some of these results are doubtful; see the notes after them.", "values": {"filled_shells": {"C 2p": {"electrons_per_atom": 2.9, "centre_eV": -4.34, "lower_mark_eV": -9.1, "upper_mark_eV": -0.7}, "H 1s": {"electrons_per_atom": 0.7, "centre_eV": -5.25, "lower_mark_eV": -10.3, "upper_mark_eV": -2.3}, "O 2p": {"electrons_per_atom": 4.7, "centre_eV": -3.46, "lower_mark_eV": -7.6, "upper_mark_eV": -0.4}}, "shares_within_0.3_eV_of_the_valence_band_top_percent": {"C 2p": 71, "O 2p": 24, "H 1s": 3, "the rest": 2}, "shares_within_0.3_eV_of_the_conduction_band_bottom_percent": {"C 2p": 77, "O 2p": 18, "H 1s": 1, "the rest": 4}, "shares_of_the_highest_filled_state_percent": {"C 2p": 97, "H 1s": 1, "O 2p": 1, "the rest": 1}, "shares_of_the_lowest_empty_state_percent": {"C 2p": 78, "O 2p": 17, "H 1s": 1, "the rest": 4}}, "structure": {"cell": {"a": 6.077, "b": 6.6, "c": 15.428, "beta": 96.06}, "sites": [["C", "2a", -0.0171, -0.0165, 0.443], ["C", "2a", 0.0029, 0.069, 0.7533], ["C", "2a", 0.0104, 0.2408, 0.8185], ["C", "2a", 0.0474, 0.581, 0.6373], ["C", "2a", 0.0876, 0.5165, 0.9551], ["C", "2a", 0.1127, 0.0172, 0.0989], ["C", "2a", 0.1528, 0.8806, 0.1676], ["C", "2a", 0.1884, 0.4763, 0.504], ["C", "2a", 0.2104, 0.2422, 0.872], ["C", "2a", 0.2499, 0.6706, 0.6664], ["C", "2a", 0.2526, 0.3793, 0.9404], ["C", "2a", 0.2486, 0, 0.7561], ["C", "2a", 0.288, 0.7695, 0.7544], ["C", "2a", 0.3564, 0.0873, 0.8422], ["C", "2a", 0.3906, 0.5658, 0.532], ["C", "2a", 0.3572, 0.1109, 0.684], ["C", "2a", 0.4211, 0.661, 0.6127], ["H", "2a", 0.0585, 0.6211, 0.3126], ["H", "2a", 0.0852, 0.0866, 0.3209], ["H", "2a", 0.1154, 0.6251, 0.0078], ["H", "2a", 0.1642, 0.3994, 0.4417], ["H", "2a", 0.1394, 0.9104, 0.464], ["H", "2a", 0.1842, 0.6985, 0.7992], ["H", "2a", 0.2379, 0.1283, 0.0875], ["H", "2a", 0.243, 0.459, 0.1862], ["H", "2a", 0.3084, 0.8848, 0.2091], ["H", "2a", 0.2748, 0.0671, 0.6205], ["H", "2a", 0.3411, 0.275, 0.6898], ["H", "2a", 0.4097, 0.3788, 0.9809], ["H", "2a", 0.42, 0.2279, 0.3646], ["H", "2a", 0.4609, 0.746, 0.7802], ["H", "2a", 0.5247, 0.5614, 0.4911], ["H", "2a", 0.4676, 0.572, 0.3137], ["O", "2a", 0.1318, 0.4071, 0.2218], ["O", "2a", 0.4604, 0.5409, 0.1226]], "relaxed_in": "r²SCAN+rVV10", "starting_structure": "a measured one from the Crystallography Open Database"}, "ground_state": {"method": "r²SCAN+rVV10", "program": "our DFT code", "energy_above_hull_meV_per_atom": 160, "magnetic_order": "none"}, "notes_on_the_results": {"notes": ["What a shell has below the lowest energy that is counted, as in the 2s bands of N, O and F, is left out, so its count can be short. That limit may run through a band here, so the marks and centres of H 1s may depend on it."]}, "run_times": {"this_property": ["Our DFT code, r²SCAN+rVV10 single point with density of states (70 atoms, 48 k-points, 324-point k-mesh for the density of states): 7.2 min on 16 vCPUs (Intel Xeon)."]}}